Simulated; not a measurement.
{"formula": "Zr3TiRh2", "space_group": "P4/mmm", "property": "plasma frequency and Fermi velocity", "method": {"name": "r²SCAN", "program": "The DFT code and BoltzTraP2 26.3.1", "known_error": "In our tests on 28 metals, its plasma frequencies missed the measured ones by 13% in the median and were mostly too high, most of all in the magnets Fe and FeSn, at 1.7 and 2.6 times the measured."}, "notes": ["BoltzTraP2 interpolated the bands from 600 irreducible k-points. The sums over the Fermi surface are at 300 K, without spin–orbit coupling. The plasma frequency is Drude's, unscreened. All electrons are taken to have one mean free path λ, which isn't calculated. Correlations that make electrons heavier are left out.", "These are the figures of the magnetic order that is given, and can change much with that order."], "caution": "The crystal's structure or ground state is in some doubt; see the notes after the results.", "structure": {"cell": {"a": 3.339, "c": 9.964}, "sites": [["Zr", "1a", 0, 0, 0], ["Zr", "2g", 0, 0, 0.3208], ["Ti", "1d", 0.5, 0.5, 0.5], ["Rh", "2h", 0.5, 0.5, 0.1555]], "relaxed_in": "r²SCAN", "starting_structure": "a calculated one from the Alexandria database"}, "values": {"plasma_frequency_eV": 3.34, "rms_fermi_velocity_1e5_m_per_s": 3.27, "resistivity_times_mean_free_path_1e-16_ohm_m2": 16.1, "lowest_plasma_frequency_eV": 2.37, "highest_plasma_frequency_eV": 3.73, "resistivity_times_mean_free_path_along_best_axis_1e-16_ohm_m2": 13.0, "resistivity_times_mean_free_path_along_worst_axis_1e-16_ohm_m2": 30.8}, "ground_state": {"method": "r²SCAN", "program": "dft", "energy_above_hull_meV_per_atom": 65, "magnetic_order": "antiferromagnetic"}, "notes_on_the_results": {"notes": ["The plasma frequency is 3.73 eV in the ab plane and 2.37 along c, with a root mean square of 3.34. On their own k-mesh, these sums have 0.74 states per eV and atom at the Fermi level.", "The resistivity times λ is 13.0 × 10⁻¹⁶ Ω m² in the ab plane and 30.8 along c, with a harmonic mean of 16.1.", "The remaining notes are on the crystal's structure and ground state.", "Only some starts reach its moments, and DFT often gives such a metal moments that the real one lacks, so this one's may not be real."]}, "run_times": {"this_property": ["r²SCAN single point with band energies, 8 runs (12 atoms, 512 k-points, spin-polarised): from 41 s (bands at 50 k-points) to 96 s (bands at 320 k-points) on 16 vCPUs (Intel Xeon), summing to 8.5 min.", "BoltzTraP2, band interpolation and Boltzmann transport, 4 runs (12 atoms): from 3 s (22 bands, 50 irreducible k-points) to 6 s (22 bands, 600 irreducible k-points) on 4 vCPUs (AMD EPYC), summing to 17 s.", "Together these used 2.3 vCPU-hours."]}}